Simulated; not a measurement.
{"formula": "Ni2Ir", "space_group": "C2/m", "property": "electric field gradients and quadrupole couplings", "method": {"name": "r²SCAN", "program": "our DFT code", "known_error": "These runs use our DFT code's usual PAW data, as the ground state did."}, "notes": ["The gradients are for atoms at rest. Vzz is the tensor's principal value of largest size. A coupling is the size of eQVzz/h, for the isotope's tabulated quadrupole moment Q (Stone, IAEA, INDC(NDS)-0833, 2021). A site's number counts its element's sites in the structure's order.", "Spin–orbit coupling is left out, which can move the gradients at and beside Ir. In our tests it moved some heavy elements' by next to nothing, and Bi's in Bi₂Se₃ by over half.", "The gradients are those of the magnetic state, whose order, uneven filling of the orbitals or slight distortion can give a site a gradient or an asymmetry that the structure's symmetry forbids. Where it makes a site's atoms differ, the largest is given. An NQR line leaves out the hyperfine field of that order, which would split it.", "The remaining notes are on the crystal's structure and ground state.", "The magnetic orders were compared without spin–orbit coupling, which is strong on Ir, and can change which is lowest.", "r²SCAN can give a metal moments that are too large, or that the real one lacks, and can choose the wrong order."], "caution": "Some of these results are doubtful; see the notes after them.", "structure": {"cell": {"a": 9.381, "b": 2.622, "c": 6.075, "beta": 105.61}, "sites": [["Ni", "4i", 0.1427, 0, 0.0305], ["Ni", "4i", 0.1964, 0, 0.6393], ["Ir", "4i", 0.4748, 0, 0.7021]], "relaxed_in": "r²SCAN", "starting_structure": "a calculated one from the Alexandria database"}, "values": {"sites": {"Ni1": {"Vzz_1e21_V_per_m2": 1.36, "asymmetry": 0.96, "isotope": "61Ni", "quadrupole_coupling_size_MHz": 5.31, "highest_NQR_line_MHz": 3.03}, "Ni2": {"Vzz_1e21_V_per_m2": -1.58, "asymmetry": 0.04, "isotope": "61Ni", "quadrupole_coupling_size_MHz": 6.2, "highest_NQR_line_MHz": 3.1}, "Ir": {"Vzz_1e21_V_per_m2": -5.03, "asymmetry": 0.69, "Vzz_axis": "along b (towards a neighbouring Ir)", "isotope": "191Ir", "quadrupole_coupling_size_MHz": 99.3, "highest_NQR_line_MHz": 53.4}}}, "ground_state": {"method": "r²SCAN", "program": "our DFT code", "energy_above_hull_meV_per_atom": 63, "magnetic_order": "ferromagnetic"}, "notes_on_the_results": {"notes": ["By Löwdin's projections in our DFT code, Ir's d orbitals hold 8.01 electrons, and dxy + dx²−y² − (dxz + dyz)/2 − dz² is +0.07, with z along the axis of Vzz. These counts move charge from anions to cations, so they compare only between sites with like neighbours, and to about 0.03 electron. A positive imbalance makes Vzz more positive, but uneven p orbitals, which aren't counted, often outweigh it.", "The gradient at Ir is less sure than the known error says.", "The gradient at Ni1 and Ni2 is less sure than the known error says. In our repeats of gradients over 0.3 × 10²¹ V/m² that passed our other checks, our DFT code's and VASP's sizes differed by over a quarter at 17 of 48 sites of Ni, against 4% of the sites of most other elements.", "At Ni1 and Ni2, a coarser mesh of k-points may change the gradient by up to a quarter, or by 0.04 × 10²¹ V/m² where it is small.", "Where the asymmetry is near 1, Vzz's sign and axis say little.", "The remaining notes are on the crystal's structure and ground state.", "Another structure of this formula, one from Alexandria in space group Cmcm, lies 16 meV per atom below the crystal."]}, "run_times": {"this_property": ["Our DFT code, r²SCAN single point with electric field gradients (6 atoms, 6,144 k-points, spin-polarised): 73 s on 16 vCPUs (Intel Xeon).", "Our DFT code, r²SCAN single point with electric field gradients on a coarser k-mesh as a check (6 atoms, 2,880 k-points, spin-polarised): 97 s on 16 vCPUs (Intel Xeon).", "Our DFT code, r²SCAN single point (6 atoms, 1,440 k-points, spin-polarised): 61 s on 16 vCPUs (AMD EPYC).", "Together these used 62 vCPU-minutes."]}}